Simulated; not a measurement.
{"formula": "RbCdPdF6", "space_group": "Imma", "property": "magnetic ground state among collinear orders", "method": {"name": "r²SCAN", "program": "dft", "known_error": "On insulators without a U in our tests, it told rightly whether a magnet has a net moment or is an antiferromagnet in 124 of 135, missed measured ordered moments by 0.4 μB on average, and gave an order to 9 of 22 that really have none. Its competing phases and elements may have used any of our builds. Put on one zero, their energies agreed within 0.13 meV per atom in nine of ten, but about one magnetic run in fifty ended in another state."}, "notes": ["The moments are spins alone, and a site's is that within a sphere whose radius is about 0.4 of its atom's shortest bond."], "caution": "Some of these results are doubtful; see the notes after them.", "values": {"magnetic_order": "antiferromagnetic", "kind_of_order_is_decided_in_this_method": true, "net_moment_μB_per_formula_unit": 0.0, "site_moments_μB": {"Pd": [0.58, -0.58]}, "list_of_orders": [{"order": "the ground state's order (spins opposed in all of the Pd–Pd pairs at 3.88 Å and none at 6.27 Å)", "energy_meV_per_magnetic_atom": -60}, {"order": "spins opposed in all of the Pd–Pd pairs at 3.88 Å and half at 6.27 Å", "energy_meV_per_magnetic_atom": -60}, {"order": "spins opposed in all of the Pd–Pd pairs at 3.88 Å and all at 6.27 Å", "energy_meV_per_magnetic_atom": -60}, {"order": "parallel spins", "energy_meV_per_magnetic_atom": 0}]}, "structure": {"cell": {"a": 7.278, "b": 7.762, "c": 10.21}, "sites": [["Rb", "4e", 0, 0.25, 0.6518], ["Cd", "4c", 0.25, 0.25, 0.25], ["Pd", "4a", 0, 0, 0], ["F", "4e", 0, 0.25, 0.0879], ["F", "4e", 0, 0.25, 0.3636], ["F", "16j", 0.1896, 0.0269, 0.8661]], "relaxed_in": "r²SCAN", "starting_structure": "a calculated one from the Alexandria database"}, "ground_state": {"method": "r²SCAN", "program": "dft", "energy_above_hull_meV_per_atom": 48}, "notes_on_the_results": {"notes": ["By their coarse meshes of k-points, the list's energies can be several meV off.", "Spins are opposed in all of the Pd–Pd pairs at 3.88 Å. The spins form alternating (010) layers, 3.9 Å apart.", "This is the lowest state found from 16 collinear starts. The list's distances and energies, per Pd, are from rougher runs with fewer k-points, on one structure close to the final one. With the two compared states relaxed and with the full k-points, this state lies 46 meV per Pd below parallel spins. The list leaves out further states, from +0.1 up.", "Without a U, the gap in r²SCAN of a compound with moments on an open d shell can be several times too narrow."]}}